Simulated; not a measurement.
{"material": "amorphous Ta₈₁Hf₁₃Ge₆ oxide", "family": "optical oxide films and glasses", "design": {"base": "Ta", "second": "Hf", "second_percent": 13, "third": "Ge", "third_percent": 6, "fourth": null, "fourth_percent": 0}, "nominal_atomic_percent": {"Ge": 1.76, "Hf": 3.82, "O": 70.63, "Ta": 23.79}, "method": "One cell of this glass, which learned potentials quenched from the melt and DFT then relaxed. One cell's values scatter about the glass's. Springs kept the hot anions from pairing. So fast a quench leaves more disorder than a real glass has, and the composition may really crystallise or unmix. VASP then calculated the cells in r²SCAN+rVV10 at one k-point, without spin. A cell counts as relaxed if no force is over 0.15 eV/Å. A learned potential proposes how the ions follow a strain or a field, and directions in which it slides are pinned. That can leave one cell's modulus a fifth too high. The moduli are Voigt's averages, an upper bound. Neighbours are counted within 1.32 times the cation's usual distance to its three nearest anions, and their means are over the cations. The mean bond length averages each kind of bond's median. The formation energy is from the elements' crystals and molecules, whose runs had their own cutoff and k-meshes, with no correction. The electrons' responses are plain r²SCAN's. The spectrum is of independent electrons on a finer mesh, with the empty bands raised by HSE06's shift. Tauc's line is fitted where α is 30,000 to 200,000 per cm, and no gap is given where it ends well below the cells' lowest transitions. The index is at 633 nm, from ε∞ in a finite field, with that spectrum's dispersion.", "check_against_measurements": {"summary": "Against measurements on dense films and bulk glasses of oxides and oxynitrides, this method's mean error, and its root-mean-square error in a change, were: density 1% low and 5% (45 cases); Young's modulus 18% low and 21% (29 cases); index 1% high and 3% (34 cases); dielectric constant κ 3% low and 37% (76 cases); Tauc gap 13% low and 23% (31 cases, and 1 with no value). Over amorphous materials of all sorts, they were 1% high and 2% for 50 bond lengths, and 1% high and 13% for 53 coordination numbers. No formation energy or thermal conductivity was compared.", "properties": {"density": {"bar": "met", "least_change_taken_as_resolved": "12%"}, "Young's modulus": {"bar": "missed, with an error in a change of 21% (23% among films), against a bar of 11% and 64% for predicting no change", "least_change_taken_as_resolved": "26%"}, "refractive index": {"bar": "missed, with an error in a change of 4.1% among films, against a bar of 3.5% and 19% for predicting no change", "least_change_taken_as_resolved": "7%"}, "dielectric constant κ": {"bar": "missed, with an error in a change of 37% (45% among films), against a bar of 15% and 90% for predicting no change", "least_change_taken_as_resolved": "57%"}, "Tauc gap": {"bar": "missed, with an error in a change of 23%, against a bar of 9% and 39% for predicting no change", "least_change_taken_as_resolved": "26%"}, "mean bond length": {"bar": "missed, with an error in a change of 2.7% among films, against a bar of 2% and 22% for predicting no change", "least_change_taken_as_resolved": "4%"}, "mean coordination number": {"bar": "missed, with an error in a change of 13% (15% among films), against a bar of 10% and 69% for predicting no change", "least_change_taken_as_resolved": "17%"}}}, "atoms_in_the_cell": {"Ge": 2, "Hf": 4, "O": 72, "Ta": 24}, "density_g_per_cm3": 7.265, "youngs_modulus_gpa": 81.027, "mean_coordination": 5.5, "mean_bond_length_angstrom": 1.968, "formation_energy_ev_per_atom": -3.018, "static_dielectric_constant": 15.104, "refractive_index": 2.044, "tauc_gap_ev": 4.705, "bulk_modulus_gpa": 53.281, "shear_modulus_gpa": 32.501, "electronic_dielectric_constant": 4.016, "hse06_gap_between_levels_at_gamma_ev": 4.641, "failures": [], "structure_from_the_learned_potential": {"cubic_cell_side_angstrom": 11.426, "positions_angstrom": {"Ge": [[5.295, 7.282, 8.74], [10.162, 5.905, 10.394]], "Hf": [[10.704, 7.008, 7.366], [2.405, 1.989, 0.749], [9.464, 2.443, 10.88], [2.435, 10.49, 2.682]], "O": [[2.064, 9.096, 1.256], [4.097, 4.666, 5.881], [4.101, 5.835, 0.14], [6.094, 2.91, 2.876], [0.768, 4.179, 4.481], [1.202, 0.878, 11.015], [6.444, 9.086, 8.938], [4.356, 2.579, 0.342], [6.241, 2.17, 5.566], [11.216, 2.746, 9.788], [10.261, 5.824, 5.205], [9.037, 6.698, 2.997], [4.692, 10.071, 0.106], [11.043, 0.162, 8.3], [0.08, 8.417, 8.526], [9.497, 4.503, 11.289], [1.127, 6.713, 4.014], [11.252, 8.201, 2.411], [3.093, 0.35, 4.159], [7.522, 2.552, 0.221], [9.59, 9.036, 4.166], [8.805, 3.547, 5.459], [9.24, 0.44, 3.284], [2.476, 4.216, 9.555], [4.041, 8.57, 9.099], [2.562, 9.28, 6.87], [6.326, 5.018, 4.67], [11.066, 2.653, 7.123], [6.933, 0.517, 7.734], [8.463, 3.902, 2.922], [1.492, 6.286, 1.221], [1.213, 2.588, 2.455], [7.319, 5.515, 0.967], [3.206, 0.505, 1.593], [7.137, 10.072, 3.126], [1.774, 10.22, 9.324], [9.463, 6.47, 8.954], [5.197, 6.372, 2.557], [8.746, 9.986, 8.319], [0.527, 11.321, 2.599], [0.974, 11.397, 5.914], [1.884, 7.407, 10.371], [1.687, 6.963, 7.206], [10.924, 4.93, 2.295], [2.125, 9.43, 4.454], [10.286, 6.913, 0.365], [6.1, 0.398, 1.532], [9.75, 0.289, 10.557], [3.292, 1.257, 6.758], [2.031, 3.541, 7.289], [4.981, 2.925, 7.961], [4.555, 0.236, 8.807], [6.432, 8.32, 1.09], [9.365, 0.032, 5.886], [10.866, 2.039, 4.716], [4.17, 5.914, 8.491], [11.389, 8.155, 5.672], [11.297, 9.508, 11.112], [6.077, 6.801, 10.235], [1.97, 4.045, 0.724], [7.324, 9.768, 5.787], [6.814, 11.235, 10.349], [4.333, 9.579, 2.858], [0.375, 5.367, 9.896], [8.956, 7.683, 6.712], [8.592, 2.021, 9.115], [6.245, 7.331, 7.272], [11.105, 4.971, 7.353], [4.892, 10.922, 6.113], [3.159, 4.76, 3.255], [10.271, 2.056, 1.278], [3.714, 7.152, 4.952]], "Ta": [[0.674, 3.849, 8.619], [1.963, 8.497, 8.606], [7.166, 3.413, 4.461], [4.501, 5.665, 4.179], [5.991, 2.173, 1.159], [7.606, 8.767, 7.302], [5.731, 9.949, 1.816], [8.185, 0.185, 9.153], [0.17, 11.072, 10.107], [1.949, 7.833, 5.426], [5.185, 10.245, 9.76], [10.889, 1.347, 2.871], [3.753, 4.259, 7.638], [2.381, 5.586, 10.988], [10.924, 0.801, 6.529], [1.326, 4.573, 2.63], [10.7, 3.948, 5.595], [10.621, 7.358, 4.02], [5.859, 6.587, 0.701], [0.631, 8.072, 0.748], [9.076, 5.253, 1.842], [2.97, 11.091, 5.825], [5.281, 1.138, 7.026], [8.503, 10.447, 4.367]]}}, "structure_relaxed_by_dft": {"cubic_cell_side_angstrom": 11.325, "positions_angstrom": {"Ge": [[5.121, 7.232, 8.767], [10.131, 5.88, 10.289]], "Hf": [[10.335, 6.797, 7.161], [2.407, 2.076, 0.75], [9.28, 2.414, 10.775], [2.496, 10.523, 2.662]], "O": [[2.145, 9.144, 1.205], [4.138, 4.836, 5.981], [4.092, 5.824, 0.266], [6.021, 3.069, 2.898], [0.809, 4.094, 4.475], [1.331, 0.841, 10.926], [6.294, 8.816, 8.854], [4.327, 2.71, 0.292], [6.136, 2.17, 5.534], [11.112, 2.586, 9.75], [10.137, 5.677, 5.178], [8.873, 6.671, 2.921], [4.59, 10.212, 0.122], [10.432, 0.109, 8.271], [0.039, 8.068, 8.314], [9.56, 4.474, 11.265], [1.275, 6.533, 3.903], [11.241, 8.174, 2.388], [2.666, 0.556, 4.218], [7.388, 2.685, 0.221], [9.58, 8.795, 4.222], [8.769, 3.399, 5.539], [9.281, 0.295, 3.227], [2.461, 3.926, 9.57], [3.903, 8.566, 9.129], [2.56, 9.221, 6.758], [6.426, 5.055, 4.778], [11.067, 2.528, 7.119], [6.863, 0.478, 7.634], [8.507, 3.802, 2.996], [1.584, 6.317, 1.166], [1.143, 2.677, 2.411], [7.34, 5.444, 0.963], [3.332, 0.762, 1.759], [7.253, 9.811, 2.882], [1.485, 10.222, 8.943], [9.294, 6.238, 8.851], [5.335, 6.339, 2.586], [8.497, 9.683, 8.061], [0.585, 11.275, 2.349], [0.801, 11.082, 6.075], [1.832, 7.387, 10.261], [2.063, 6.909, 7.119], [10.892, 5.275, 2.492], [2.132, 9.38, 4.361], [10.293, 6.977, 0.273], [6.186, 0.498, 1.566], [9.589, 0.311, 10.575], [3.167, 1.239, 6.866], [2.041, 3.583, 7.185], [4.925, 2.931, 7.924], [4.552, 0.242, 8.751], [6.267, 8.323, 0.86], [9.103, 11.323, 5.8], [10.781, 1.925, 4.712], [3.864, 5.861, 8.865], [0.048, 7.848, 5.583], [11.231, 9.514, 10.985], [6.067, 6.566, 10.102], [1.989, 4.116, 0.755], [7.113, 9.558, 5.554], [6.928, 10.974, 10.172], [4.404, 9.7, 2.914], [0.439, 5.265, 9.804], [8.557, 7.349, 6.538], [8.48, 1.999, 8.986], [5.815, 7.176, 7.144], [11.052, 4.874, 7.311], [4.776, 10.924, 5.927], [3.255, 4.709, 3.278], [10.091, 2.114, 1.294], [3.806, 7.201, 4.778]], "Ta": [[0.698, 3.711, 8.596], [1.882, 8.404, 8.461], [7.156, 3.401, 4.511], [4.612, 5.655, 4.19], [5.895, 2.276, 1.2], [7.285, 8.545, 7.091], [5.735, 9.961, 1.744], [8.281, 0.105, 8.907], [0.123, 11.078, 10.024], [2.031, 7.759, 5.344], [5.208, 10.178, 9.711], [10.838, 1.348, 2.801], [3.701, 4.287, 7.68], [2.451, 5.557, 10.792], [10.675, 0.735, 6.448], [1.433, 4.691, 2.658], [10.679, 3.834, 5.589], [10.595, 7.115, 3.838], [5.863, 6.52, 0.681], [0.731, 8.071, 0.711], [9.033, 5.151, 1.857], [2.828, 11.051, 5.824], [5.202, 1.145, 6.988], [8.463, 10.204, 4.262]]}}, "run_times": ["melt and quench on the learned potential PET-MAD-S 1.6 (with VASP's single points, to correct its pressure), 6 runs (99 to 102 atoms): 5,932 to 11,822 s each on 4 vCPUs (AMD EPYC).", "r²SCAN+rVV10 relaxation in VASP, 6 runs (99 to 102 atoms): 1,442 to 4,639 s each on 16 vCPUs (AMD EPYC, Intel Xeon).", "r²SCAN response to a field in VASP, 4 runs (99 to 102 atoms): 1,352 to 2,420 s each on 16 vCPUs (AMD EPYC, Intel Xeon).", "r²SCAN+rVV10 force constants in VASP, 4 runs (99 to 102 atoms): 958 to 1,081 s each on 16 vCPUs (AMD EPYC, Intel Xeon).", "r²SCAN+rVV10 elastic constants in VASP, 6 runs (99 to 102 atoms): 1,485 to 2,309 s each on 16 vCPUs (AMD EPYC, Intel Xeon).", "HSE06 levels in VASP, 4 runs (99 to 102 atoms): 262 to 393 s each on 16 vCPUs (AMD EPYC, Intel Xeon).", "r²SCAN optical spectrum in VASP, 4 runs (99 to 102 atoms): 606 to 2,046 s each on 16 vCPUs (AMD EPYC, Intel Xeon)."]}